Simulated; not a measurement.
{"formula": "Y6SiSe3S2", "space_group": "C2/m", "property": "band gap", "method": {"name": "HSE06, without phonons or spin–orbit coupling", "program": "dft", "known_error": "In our tests HSE06 closed several narrow gaps, of up to 0.3 eV, and an optical one of 0.75 eV. A zero can also be false where the real crystal has a lower symmetry."}, "notes": ["The calculation keeps the crystal's symmetry, so it could miss a gap that needs orbitals or charges to order, or atoms to pair."], "values": {"band_gap_eV": 0.0}, "structure": {"cell": {"a": 6.963, "b": 12.046, "c": 7.055, "beta": 109.13}, "sites": [["Y", "4i", 0.2526, 0, 0.7694], ["Y", "8j", 0.2413, 0.165, 0.2307], ["Si", "2a", 0, 0, 0], ["Se", "2d", 0, 0.5, 0.5], ["Se", "4h", 0, 0.168, 0.5], ["S", "4g", 0, 0.3334, 0]], "relaxed_in": "r²SCAN", "starting_structure": "a calculated one from the Alexandria database"}, "ground_state": {"method": "r²SCAN", "program": "dft", "energy_above_hull_meV_per_atom": 0, "band_gap_eV": 0.0, "magnetic_order": "none"}, "run_times": {"this_property": ["HSE06 single point with band energies (12 atoms, 63 k-points, bands at 12 k-points): 26 s on 16 vCPUs (AMD EPYC)."]}}